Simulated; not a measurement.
{"formula": "LaYAgAl", "space_group": "F-43m", "property": "relaxed structure and formation energy", "method": {"name": "r²SCAN", "program": "dft", "known_error": "On alloys and other crystals with few anions or none in our tests, it missed measured formation enthalpies by 0.05 eV per atom and volumes by 1.5% on average. Its competing phases and elements may have used any of our builds. Put on one zero, their energies agreed within 0.13 meV per atom in nine of ten, but about one magnetic run in fifty ended in another state."}, "notes": ["A learned potential took the relaxation's first steps, and DFT finished it. No distortion of lower symmetry was looked for, except any that an order of spins or orbitals brings, so the crystal may be unstable against one.", "The hull is built from a list of measured and predicted phases of these elements, in the same method. Most of those were relaxed by a learned potential and then loosely by DFT, which in a few left the potential's cell as it was.", "In our tests the cohesive energies of 22 transition metals missed by 0.4 eV per atom on average, and a compound carries its elements' errors in proportion.", "The states at the Fermi level are averaged over about 0.1 eV.", "The formation energy is relative to double hcp La, hcp Y (ferromagnetic in r²SCAN, unlike the real metal; the moments lower that metal by about 40 meV per Y atom), fcc Ag and fcc Al.", "Our list of phases has no other structure of this formula, so none was compared."], "structure": {"cell": {"a": 7.494}, "sites": [["La", "4a", 0, 0, 0], ["Y", "4b", 0.5, 0.5, 0.5], ["Ag", "4c", 0.25, 0.25, 0.25], ["Al", "4d", 0.75, 0.75, 0.75]], "relaxed_in": "r²SCAN", "before_relaxation": {"source": "a calculated one from the Alexandria database", "space_group": "F-43m", "cell": {"a": 7.5}, "sites": [["La", "4a", 0, 0, 0], ["Y", "4b", 0.5, 0.5, 0.5], ["Ag", "4c", 0.25, 0.25, 0.25], ["Al", "4d", 0.75, 0.75, 0.75]]}}, "values": {"formation_energy_eV_per_atom": -0.33, "energy_above_hull_meV_per_atom": 64, "cohesive_energy_eV_per_atom": 3.96, "band_gap_eV": 0.0, "states_at_fermi_level_per_eV_per_atom": 0.82, "unenhanced_sommerfeld_coefficient_mJ_per_K2_per_mol_of_atoms": 1.93, "density_g_per_cm3": 5.72, "volume_Å3_per_atom": 26.3, "magnetic_order": "none", "dimensions_of_bonding": 3, "is_polar": false, "nearest_neighbours_Å": {"La–Ag": 3.24, "La–Al": 3.24, "Y–Ag": 3.24}, "neighbours": {"La": "4 Ag at 3.24 Å, 4 Al at 3.24 Å and 6 Y at 3.75 Å", "Y": "4 Ag at 3.24 Å, 4 Al at 3.24 Å and 6 La at 3.75 Å", "Ag": "4 Y at 3.24 Å and 4 La at 3.24 Å", "Al": "4 La at 3.24 Å and 4 Y at 3.24 Å"}, "shortest_distances_of_other_pairs_Å": {"Ag–Al": 3.75}, "lowest_mixture_of_other_formulas": [{"formula": "YAg", "space_group": "Pm-3m", "share_of_atoms": 0.5, "formation_energy_eV_per_atom": -0.323, "structure_is_from": "the Materials Project"}, {"formula": "LaAl", "space_group": "Cmcm", "share_of_atoms": 0.5, "formation_energy_eV_per_atom": -0.466, "structure_is_from": "the Materials Project"}], "energy_above_that_mixture_meV_per_atom": 64}, "notes_on_the_results": {"notes": ["Weak moments appear on a coarse mesh of k-points, but not on the finest."]}, "run_times": {"relaxation_and_ground_state": ["The learned potential PET-MAD, first guess at the structure, which DFT may not use (4 atoms): 10 s on 4 vCPUs (AMD EPYC).", "r²SCAN single point, 9 runs: from 6 s (4 atoms, 432 k-points, spin-polarised, light settings) to 45 s (8 atoms, 256 k-points, spin-polarised, light settings) on 4 vCPUs (Intel Xeon), summing to 2.8 min.", "r²SCAN relaxation (4 atoms, 7×7×7 k-mesh, spin-polarised, 4 steps): 15 s on 4 vCPUs (Intel Xeon).", "r²SCAN relaxation, 2 runs (4 atoms, 2,000 k-points, spin-polarised, 3 steps): 7 to 15 s each on 16 vCPUs.", "r²SCAN single point with band energies (4 atoms, 432 k-points, bands at 83 k-points): 9 s on 4 vCPUs (Intel Xeon).", "Together these used 19 vCPU-minutes."]}}